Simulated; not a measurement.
{"formula": "LiLuF4", "space_group": "I4_1/a", "property": "dielectric response", "method": {"name": "r²SCAN perturbation theory, at 0 K", "program": "dft", "known_error": "In our tests against measurements, in r²SCAN, electronic permittivities of main-group and closed-shell compounds were typically 4% too high (65 crystals), and static ones under 20 were 4% off (85, mostly measured at room temperature)."}, "notes": ["The indices and the reflectance, at normal incidence, hold well below the gap and above the vibrations, and the polarisability is by Clausius and Mossotti's relation. A single permittivity is a mean over directions, and the single index and the reflectance follow from the mean electronic permittivity. The principal indices are listed lowest first, and the birefringence is their spread.", "Tensors have x along a and y in the plane of a and b, and a Born tensor is that of the atom at its site's listed position, with a row for each direction of the field.", "The listed frequencies are harmonic, at Γ and transverse, with each degenerate set given once. Stability away from Γ wasn't calculated.", "The remaining notes are on the crystal's structure and ground state.", "r²SCAN puts Lu's filled 4f levels above fluorine's 2p band, so a fluoride's gap can be too narrow in r²SCAN. In our tests two Lu fluorides' gaps lay 1.2 to 1.3 eV under those with Y in place of Lu, against 0.2 to 0.3 in HSE06.", "The gap of a halide in r²SCAN is typically 25 to 35% too narrow, by our tests."], "values": {"static_permittivity": 7.63, "electronic_permittivity": 2.28, "ionic_permittivity": 5.35, "refractive_index": 1.51, "principal_refractive_indices": [1.5, 1.5, 1.528], "birefringence": 0.028, "reflectance_below_the_gap": 0.041, "electronic_polarisability_Å3_per_formula_unit": 4.9, "static_permittivity_tensor": [[7.54, 0, 0], [0, 7.54, 0], [0, 0, 7.81]], "electronic_permittivity_tensor": [[2.25, 0, 0], [0, 2.25, 0], [0, 0, 2.34]], "born_charges_e": [{"site": "Li", "mean": 1.1, "tensor": [[1.16, 0.01, 0], [-0.01, 1.16, 0], [0, 0, 0.98]]}, {"site": "Lu", "mean": 3.52, "tensor": [[3.37, -0.02, 0], [0.02, 3.37, 0], [0, 0, 3.81]]}, {"site": "F", "mean": -1.15, "tensor": [[-1.24, -0.14, -0.37], [-0.14, -1.02, 0.14], [-0.34, 0.11, -1.2]]}], "infrared_active_frequencies_cm-1": [145, 200, 230, 279, 329, 367, 383, 459], "permittivity_that_each_adds": [1.85, 0.97, 0.27, 0.73, 0.3, 0.58, 0.0, 0.64], "other_optical_frequencies_cm-1": [129, 155, 155, 184, 218, 246, 269, 335, 336, 367, 377, 387, 443, 446, 464, 488], "highest_polar_longitudinal_frequency_cm-1": 585}, "measured": ["Measured: refractive index 1.494 (scheelite, at 632.8 nm, along c, 300 K).", "Measured: refractive index 1.49 (single crystal, at 1000 nm, along c).", "Measured: refractive index 1.468 (scheelite, at 632.8 nm, in the basal plane, 300 K)."], "structure": {"origin_choice": 2, "cell": {"a": 5.11, "c": 10.511}, "sites": [["Li", "4a", 0, 0.25, 0.125], ["Lu", "4b", 0, 0.25, 0.625], ["F", "16f", 0.1665, 0.033, 0.7942]], "relaxed_in": "r²SCAN", "starting_structure": "a calculated one from the Materials Project"}, "ground_state": {"method": "r²SCAN", "program": "dft", "energy_above_hull_meV_per_atom": 0, "magnetic_order": "none"}, "notes_on_the_results": {"notes": ["Of the 5.35 that the ions add to the mean permittivity, 1.85 comes from the vibration at 145 cm⁻¹ (kinetic energy 90% F), 0.97 from that at 200 cm⁻¹ (85% F) and 0.73 from that at 279 cm⁻¹ (72% F and 19% Lu). The polar vibrations' mean frequency, weighted by what each adds and taken over inverse squares, is 198 cm⁻¹.", "The lowest optical vibration's kinetic energy is 84% Lu and 15% F, and the highest one's 61% Li and 39% F.", "The structure's symmetry forbids piezoelectricity.", "The remaining notes are on the crystal's structure and ground state.", "The crystal's relaxation began in space group C2/c with 12 atoms in the primitive cell, and ended within 0.03 Å of the higher symmetry of space group I4_1/a."]}, "run_times": {"this_property": ["r²SCAN DFPT Γ-point phonons, permittivity and Born charges with their ground state (12 atoms, 75 k-points, further k-points of its own for the field's response): 16 s on 16 vCPUs (AMD EPYC)."]}}